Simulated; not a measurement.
{"formula": "RbVF4", "space_group": "C2/c", "property": "magnetic ground state among collinear orders", "method": {"name": "r²SCAN+U (U = 1 eV on V)", "program": "dft", "known_error": "On oxides and halides with a U in our tests, it told rightly whether a magnet has a net moment or is an antiferromagnet in 158 of 184, missed measured ordered moments by 0.3 μB on average, and gave an order to 10 of 11 that really have none. Its competing phases and elements may have used any of our builds. Put on one zero, their energies agreed within 0.13 meV per atom in nine of ten, but about one magnetic run in fifty ended in another state."}, "notes": ["The moments are spins alone, and a site's is that within a sphere whose radius is about 0.4 of its atom's shortest bond.", "In our tests on five chlorides and bromides, the gap in r²SCAN with a U was up to 1.5 eV too narrow. We have tested no fluoride, whose gap may be several eV too narrow."], "caution": "Some of these results are doubtful; see the notes after them.", "structure": {"cell": {"a": 13.778, "b": 5.371, "c": 5.307, "beta": 111.15}, "sites": [["Rb", "4e", 0, 0.2402, 0.25], ["V", "4c", 0.25, 0.25, 0], ["F", "8f", 0.1043, 0.2937, 0.8442], ["F", "8f", 0.2305, 0.0713, 0.2942]], "relaxed_in": "r²SCAN+U (U = 1 eV on V)", "starting_structure": "a calculated one from the Open Quantum Materials Database"}, "values": {"magnetic_order": "ferromagnetic", "kind_of_order_is_decided_in_this_method": false, "net_moment_μB_per_formula_unit": 2.0, "magnetisation_T": 0.25, "site_moments_μB": {"V": 1.52}, "list_of_orders": [{"order": "spins opposed in none of the V–V pairs at 3.78 Å, none at 5.31 Å and all at 6.43 Å", "energy_meV_per_magnetic_atom": 0.0}, {"order": "parallel spins", "energy_meV_per_magnetic_atom": 0}, {"order": "spins opposed in half of the V–V pairs at 3.78 Å, all at 5.31 Å and all at 6.43 Å", "energy_meV_per_magnetic_atom": 1.6}, {"order": "spins opposed in half of the V–V pairs at 3.78 Å, all at 5.31 Å and none at 6.43 Å", "energy_meV_per_magnetic_atom": 1.6}, {"order": "spins opposed in all of the V–V pairs at 3.78 Å, none at 5.31 Å and all at 6.43 Å", "energy_meV_per_magnetic_atom": 3.1}]}, "ground_state": {"method": "r²SCAN+U", "program": "dft", "energy_above_hull_meV_per_atom": 6}, "notes_on_the_results": {"notes": ["By their coarse meshes of k-points, the list's energies can be several meV off.", "The crystal lies 6 meV per atom above another structure of this formula, one built by analogy with a form of RbMnF₄, in space group Pbcm.", "The magnetic order is undecided, since the lowest states are too close to rank with confidence. One of them has opposed spins and no net moment, and the values are for another. The pairs that F bridges at over 140° are V–F–V at 3.78 Å (147°).", "This is the lowest state found from 11 collinear starts. The list's distances and energies, per V, are from rougher runs with fewer k-points, on the structure relaxed from parallel spins. With the full k-points, and relaxed only where that promised a gain, the best other state lies within 0.1 meV per V of it. In the rougher runs, an opposed order at +1.8 meV per V has a gap in r²SCAN+U that is 0.13 eV wider than parallel spins'. The list leaves out further states, from +1.8 up.", "The electrons with a U may settle in several states, and this is the lowest that a search found in this cell."]}}